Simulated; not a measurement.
{"formula": "SrAuScTe3", "space_group": "P2_1/m", "property": "point defect", "of": {"defect": "Te vacancy", "site": ["Te", "2e", 0.7131, 0.25, 0.4595]}, "method": {"name": "DD-RSH-CAM supercell at one k-point, with the atoms held where r²SCAN+rVV10 left them after a search in PBEsol, and corrected for its size", "program": "VASP 6.6.1, with our DFT code for the band gap and the permittivities, and pydefect 0.10.1 for the correction", "known_error": "Seven anion vacancies' levels were 0.2 eV from measured ones on average."}, "notes": ["The remaining notes are on the crystal's structure and ground state.", "Without spin–orbit coupling, a narrow gap in r²SCAN+rVV10 of a compound of Sb, Te, Hg or Tl can be too wide as well as too narrow.", "With spin–orbit coupling a gap in r²SCAN+rVV10 is usually too narrow, so it needn't be nearer the real one than the gap without."], "caution": "Some of these results are doubtful; see the notes after them.", "structure": {"cell": {"a": 8.304, "b": 4.259, "c": 10.095, "beta": 104.6}, "sites": [["Sr", "2e", 0.2146, 0.25, 0.2783], ["Au", "2e", 0.0831, 0.25, 0.591], ["Sc", "2e", 0.6816, 0.25, 0.1667], ["Te", "2e", 0.0863, 0.25, 0.8639], ["Te", "2e", 0.5697, 0.25, 0.8614], ["Te", "2e", 0.7131, 0.25, 0.4595]], "relaxed_in": "r²SCAN+rVV10", "starting_structure": "a calculated one from the Alexandria database"}, "values": {"host_band_gap_eV": 0.81, "stable_charges": [0], "further_charges_may_be_stable": true, "transition_levels": []}, "ground_state": {"method": "r²SCAN+rVV10", "program": "our DFT code", "energy_above_hull_meV_per_atom": 26, "magnetic_order": "none"}, "notes_on_the_results": {"notes": ["Those differ slightly, which adds to the error of any difference between the runs, and can by itself fail a check.", "Charges from +2 to 0 were calculated, in a supercell of 48 atoms whose images lie 11.3 Å apart. There, at one mean-value k-point, away from Γ, VASP relaxed eight defect structures with PBEsol, and then, with r²SCAN+rVV10, the best at each charge that the defect held. A relaxation stops, often at its first step in the second functional, once it is predicted to gain under 4 meV more in the first or 8 meV in the second, and that gain is counted. One that runs out of steps may have up to 50 meV left. The size correction (after Kumagai and Oba) uses a static permittivity taken as 15 to 22 by axis. In our DFT code's perturbation theory with r²SCAN a polar vibration is too near zero in frequency to fix the permittivity, and that vibration is taken as real and very soft. That functional gives this crystal a direct gap of only 0.48 eV, so the permittivity is a rough one, from a coarse k-mesh that avoids the points of high symmetry. Of three sites it is on the one that is lowest at a charge of +2, by 0.16 and 0.29 eV in PBEsol. Its other charges were started only there, and on another site its levels may differ.", "VASP then ran DD-RSH-CAM on one of the defect's structures and on the perfect cell, with the atoms held. Those are the states that were stable in r²SCAN or might become so, and the hybrid hasn't tested any other charge. The valence-band top is the perfect cell's highest level, moved by r²SCAN's step from its k-point to the true top, and the gap of 0.8 eV is DD-RSH-CAM's by our DFT code. These values leave out spin–orbit coupling, which narrows the ground state's gap by 0.10 eV. DD-RSH-CAM's share of exact exchange falls from 100% at short range to 10% at long range, which is the inverse of the crystal's electronic permittivity, and is half way between at 0.4 Å. Where a band edge is made of d levels whose shell isn't full, DD-RSH-CAM's gap can be far too wide: by 1 to 3 eV in the monoxides from MnO to NiO (Liu et al., 2020, J. Phys.: Condens. Matter 32, 015502). In our tests it is 0.7 eV too wide in TiO₂, whose shell is empty, and in LiCoO₂, whose cobalt has no moment, it is 6.5 eV where HSE06 gives 4.2.", "The defect is neutral at every Fermi level, with no level found in the gap. No positive state was found to be stable in the gap. No negative state was found to be stable in the gap.", "Counting from the valence-band top, the study from r²SCAN+rVV10's energies, in HSE06's gap of 0.7 eV, has no level in the gap.", "At a charge of 0, its 3 nearest Au (at first 2.85 to 3.02 Å away) move by 0.1 to 0.7 Å inwards, its nearest Sc (at first 2.90 Å away) moves about 0.15 Å outwards, and its 2 nearest Sr (at first 3.33 Å away) move by under 0.05 Å on average.", "No run was made at a negative charge, since the search stops where PBEsol shows no level of the defect's own for more electrons, so such a state isn't ruled out."]}, "run_times": {"this_property": ["Our DFT code, r²SCAN DFPT permittivity and Born charges with their ground state (12 atoms, 120 k-points, further k-points of its own for the field's response): 3.3 min on 16 vCPUs (Intel Xeon).", "Our DFT code, RPA@r²SCAN dielectric matrix at one q-point with its ground state (12 atoms, 2 k-points, 1,441 empty bands, 150 eV screening cutoff): 51 s on 16 vCPUs (Intel Xeon).", "Our DFT code, DD-RSH-CAM single point (12 atoms, 48 k-points): 3.4 min on 16 vCPUs (Intel Xeon).", "Our DFT code, DD-RSH-CAM's screened stand-in single point with band energies (12 atoms, 48 k-points, bands at 2 k-points): 5.6 min on 16 vCPUs (Intel Xeon).", "Our DFT code, r²SCAN single point, 2 runs (12 atoms): 17 s (30 k-points) and 35 s (120 k-points) on 4 vCPUs (AMD EPYC).", "Our DFT code, r²SCAN single point with band energies (12 atoms, 60 k-points, bands at 120 k-points): 22 s on 16 vCPUs (AMD EPYC).", "Our DFT code, r²SCAN single point with band energies, 2 runs (12 atoms, 60 k-points): 21 s (bands at 10 k-points) and 27 s (bands at 21 k-points) on 4 vCPUs (AMD EPYC).", "Our DFT code, HSE06 single point with band energies (12 atoms, 48 k-points, bands at 2 k-points): 7.0 min on 16 vCPUs (Intel Xeon).", "Our DFT code, r²SCAN single point with band energies (12 atoms, 70 k-points, bands at 4 k-points): 31 s on 4 vCPUs (Intel Xeon).", "Our DFT code, r²SCAN DFPT permittivity and Born charges with their ground state (12 atoms, 30 k-points): 3.4 min on 16 vCPUs (Intel Xeon).", "Our DFT code, r²SCAN DFPT Γ-point phonons with their ground state (12 atoms, 30 k-points): 17 min on 16 vCPUs (Intel Xeon).", "pydefect, finite-size charge corrections, 7 runs: 2 to 4 s each on 4 vCPUs (AMD EPYC), summing to 20 s.", "Its runs, timed or not, include those on the perfect crystal, and the semilocal search for the defect's structures."]}}